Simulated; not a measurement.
{"material": "ZrO2 with Si on 3.12% of the cation sites and Ce on 3.12% of the cation sites, stress-free", "wanted": "its permittivity, stiffness and piezoelectric constants", "series": ["Fluorite oxides with 1 Si on cation sites and 1 Ce on cation sites, in a cell of 32 formula units, stress-free: the host changes", "ZrO2 with 1 Si on cation sites and 1 X on cation sites, in a cell of 32 formula units, stress-free: the element X changes", "ZrO2 with n Si on cation sites and n Ce on cation sites, in a cell of 32 formula units, stress-free: the number n changes"], "method": "Plane-wave PAW DFT in our DFT code, at 0 K, in a neutral periodic cell of 32 formula units, Zr30SiCeO64, with a smooth cutoff centred at 570 eV (510 in HSE06). Structures were searched with the learned potential PET-MAD, and relaxed on the forces of r²SCAN+rVV10. The cations are in one fixed quasi-random arrangement. The search for the tetragonal phase leans against forms in which Hf and Zr lose their eighth bond, so such a form can lie lower. The cell's edges are relaxed and its angles held, but for the monoclinic one. Values in r²SCAN, PBEsol, LDA and HSE06 are each relaxed again in that functional, on its own lattice. Gaps are between the last filled and the first empty level on four k-points that include Γ, after a search for lower electronic states. Optical permittivities and Born charges are by perturbation theory, on k-points that our DFT code refines. The ions' harmonic response, the stiffness and the Berry phases are by finite differences on the k-point (¼, ¼, ¼), and in HSE06 on those four points.", "definitions": "Permittivities are relative and at fixed strain, stiffnesses are at fixed field, and piezoelectric constants are the proper ones. All are those of one domain, with no part from moving walls, hopping defects or a change of phase. Axes 1, 2 and 3 are x, y and z, which lie along or near each cell's a, b and c. In the polar phase a is the long axis, and c points along the polarisation as counted from the fluorite structure. The tetragonal phase has a cell like the fluorite's, and its fourfold axis is that of its largest shift, which is usually a. d33f is along c, with the plane across it clamped. A mean is a third of the trace. The effective polar frequency is that at which one vibration with all the Born charges' strength would give the ions' part of the permittivity. The shifts are means along axis 3, for a field or a strain along it, and linearity is tested only there. Coordinations are Hoppe's effective ones.", "known_errors": ["Mean errors of r²SCAN+rVV10 against measurements at room temperature, with marks that were set beforehand: monoclinic and polar fluorites' static permittivity, 17% on 4 values (mark 25%); bulk yttria-stabilised zirconia's static permittivity, 21% on 4 values (mark 20%) and 44% on 1 change with doping, which misses; doped tetragonal and cubic films' static permittivity, 41% on 6 values (mark 25%), which misses; yttria-stabilised zirconia's optical permittivity, 9% on 1 value (mark 10%).", "For HfO2 and its alloys alone, the sizes were off by these amounts: static permittivity −31 to +145% (8 values).", "For ZrO2 and its alloys alone, the sizes were off by these amounts: static permittivity −11 to +27% (6 values); optical permittivity +9% (1 value).", "Laboratories differ by up to about half on these permittivities. Stiffnesses, piezoelectric constants, strained films and uncompensated vacancies weren't checked against measurements.", "Against denser k-meshes, in one or two doped cells, the semilocal permittivities, stiffnesses and e33 moved by 0.2% at most, and the shears' e by under 2%, but the one k-point splits tetragonal HfO2's two equal principal values by up to 6%.", "In 16 polar cells VASP, along our DFT code's patterns of shifts, differed on average by 2.9% in the ions' part of ε33, 3.7% in e33 and 0.6% in C33.", "In 3 doped hafnias, the standard deviation between two or three quasi-random arrangements was 0 to 2% in the monoclinic phase's mean static permittivity, 1 to 5% in the polar one's, 18 to 39% in the tetragonal one's and 7 to 43% in e33.", "In 5 doped zirconias, the standard deviation between two or three quasi-random arrangements was 0 to 1% in the monoclinic phase's mean static permittivity, 1 to 10% in the polar one's, 2 to 7% in the tetragonal one's and 3 to 32% in e33."], "doubts": ["Some of these results are doubtful; see the notes after them."], "phases": {"polar orthorhombic (Pca2₁)": {"mean_static_permittivity": {"r²SCAN+rVV10": 28.4, "r²SCAN": 27.7, "PBEsol": 27.9, "LDA": 26.0, "HSE06": 26.5}, "static_permittivity_11_22_33": {"r²SCAN+rVV10": [23.1, 32.3, 29.7], "r²SCAN": [22.0, 30.0, 31.1], "PBEsol": [23.0, 30.3, 30.5], "LDA": [21.6, 27.7, 28.7], "HSE06": [21.2, 28.7, 29.7]}, "mean_optical_permittivity": {"r²SCAN+rVV10": 5.07, "r²SCAN": 5.04, "PBEsol": 5.55, "LDA": 5.53, "HSE06": 4.67}, "e33_C_per_m2": {"r²SCAN+rVV10": -1.88, "r²SCAN": -1.74, "PBEsol": -1.72, "LDA": -1.96, "HSE06": -1.62}, "e31_C_per_m2": {"r²SCAN+rVV10": -1.92, "r²SCAN": -2.14, "PBEsol": -1.72, "LDA": -1.31, "HSE06": -2.21}, "e32_C_per_m2": {"r²SCAN+rVV10": -2.05, "r²SCAN": -2.02, "PBEsol": -1.85, "LDA": -1.82, "HSE06": -1.88}, "e15_C_per_m2": {"r²SCAN+rVV10": -0.24, "r²SCAN": -0.41, "PBEsol": -0.29, "LDA": -0.18, "HSE06": -0.44}, "e24_C_per_m2": {"r²SCAN+rVV10": 1.68, "r²SCAN": 0.96, "PBEsol": 0.95, "LDA": 0.91, "HSE06": 0.84}, "d33_pm_per_V": {"r²SCAN+rVV10": -3.3, "r²SCAN": -2.5, "PBEsol": -2.8, "LDA": -3.9, "HSE06": -2.1}, "d31_pm_per_V": {"r²SCAN+rVV10": -5.2, "r²SCAN": -5.3, "PBEsol": -3.3, "LDA": -1.0, "HSE06": -6.1}, "d32_pm_per_V": {"r²SCAN+rVV10": -5.5, "r²SCAN": -3.3, "PBEsol": -3.0, "LDA": -3.1, "HSE06": -2.6}, "d15_pm_per_V": {"r²SCAN+rVV10": -2.3, "r²SCAN": -6.7, "PBEsol": -4.3, "LDA": -2.3, "HSE06": -7.7}, "d24_pm_per_V": {"r²SCAN+rVV10": 43.3, "r²SCAN": 13.4, "PBEsol": 13.1, "LDA": 11.5, "HSE06": 11.1}, "d33f_pm_per_V": {"r²SCAN+rVV10": -5.27, "r²SCAN": -4.74, "PBEsol": -4.78, "LDA": -5.26, "HSE06": -4.24}, "C11_C22_C33_GPa": {"r²SCAN+rVV10": [309, 338, 364], "r²SCAN": [301, 366, 373], "PBEsol": [324, 364, 361], "LDA": [365, 384, 373], "HSE06": [294, 381, 388]}, "C23_C13_C12_GPa": {"r²SCAN+rVV10": [111, 90, 102], "r²SCAN": [125, 93, 115], "PBEsol": [128, 106, 130], "LDA": [137, 125, 152], "HSE06": [129, 88, 113]}, "C44_C55_C66_GPa": {"r²SCAN+rVV10": [61, 72, 92], "r²SCAN": [74, 62, 101], "PBEsol": [73, 69, 103], "LDA": [79, 79, 115], "HSE06": [77, 59, 101]}, "Hill_bulk_and_shear_moduli_GPa": {"r²SCAN+rVV10": [166, 85], "r²SCAN": [187, 91], "PBEsol": [196, 92], "LDA": [216, 100], "HSE06": [188, 92]}, "gap_eV": {"r²SCAN+rVV10": 2.33, "r²SCAN": 2.36, "PBEsol": 2.03, "LDA": 2.08, "HSE06": 4.15}, "lattice_constants_A": {"r²SCAN+rVV10": [5.288, 5.058, 5.085], "r²SCAN": [5.309, 5.073, 5.099], "PBEsol": [5.271, 5.048, 5.073], "LDA": [5.223, 5.014, 5.034], "HSE06": [5.294, 5.056, 5.084]}, "what_explains_them_in_r²SCAN+rVV10": {"volume_per_cation_site_A3": 34.0, "density_g_per_cm3": 5.996, "by_element": {"Si": {"coordination": 5.3, "bond_A": 1.822, "bader_charge_e": 3.28, "mean_born_charge_e": 4.43, "shift_against_O_pm_per_MV_per_cm": 0.24, "shift_against_O_pm_per_percent_of_strain": 3.72}, "Zr": {"coordination": 6.6, "bond_A": 2.14, "bader_charge_e": 2.69, "mean_born_charge_e": 5.38, "shift_against_O_pm_per_MV_per_cm": 1.04, "shift_against_O_pm_per_percent_of_strain": -1.56}, "Ce": {"coordination": 6.7, "bond_A": 2.259, "bader_charge_e": 2.41, "mean_born_charge_e": 5.52, "shift_against_O_pm_per_MV_per_cm": 1.39, "shift_against_O_pm_per_percent_of_strain": -1.89}, "O": {"coordination": 3.2, "bond_A": 2.123, "bader_charge_e": -1.35, "mean_born_charge_e": -2.68}}, "largest_shear_stress_that_the_held_shape_leaves_GPa": 0.9, "anions'_mean_polar_shift_A": 0.254, "effective_polar_frequency_per_cm": 284, "ions'_part_of_the_permittivity_33": {"linear": 24.6, "between fields of ±1 MV/cm": 24.7}, "with_the_ions_clamped": {"e33_C_per_m2": 0.62, "C33_GPa": 428}, "ions'_part_of_e33_C_per_m2": {"linear": -2.5, "between strains of ±0.5%": -2.59}}}, "tetragonal (P4₂/nmc)": {"mean_static_permittivity": {"r²SCAN+rVV10": 41.3, "r²SCAN": 48.1, "PBEsol": 42.8, "LDA": 33.0, "HSE06": 45.5}, "static_permittivity's_principal_values": {"r²SCAN+rVV10": [20.8, 51.1, 51.9], "r²SCAN": [20.2, 60.8, 63.2], "PBEsol": [22.9, 51.8, 53.7], "LDA": [27.4, 35.8, 35.9], "HSE06": [20.6, 56.3, 59.5]}, "mean_optical_permittivity": {"r²SCAN+rVV10": 5.12, "r²SCAN": 5.09, "PBEsol": 5.61, "LDA": 5.63, "HSE06": 4.73}, "Hill_bulk_and_shear_moduli_GPa": {"r²SCAN+rVV10": [189, 65]}, "gap_eV": {"r²SCAN+rVV10": 2.65, "r²SCAN": 2.59, "PBEsol": 2.36, "LDA": 2.48, "HSE06": 4.28}, "lattice_constants_A": {"r²SCAN+rVV10": [5.197, 5.088, 5.084], "r²SCAN": [5.229, 5.097, 5.095], "PBEsol": [5.169, 5.078, 5.072], "LDA": [5.047, 5.075, 5.046], "HSE06": [5.203, 5.079, 5.077]}, "share_of_Hf_and_Zr_with_eight_bonds_of_those_that_vacancies_allow": {"r²SCAN+rVV10": 1.0, "r²SCAN": 1.0, "PBEsol": 1.0, "LDA": 1.0, "HSE06": 1.0}, "what_explains_them_in_r²SCAN+rVV10": {"volume_per_cation_site_A3": 33.61, "density_g_per_cm3": 6.065, "by_element": {"Si": {"coordination": 4.0, "bond_A": 1.676, "bader_charge_e": 3.3, "mean_born_charge_e": 3.79, "shift_against_O_pm_per_MV_per_cm": 0.1}, "Zr": {"coordination": 6.6, "bond_A": 2.151, "bader_charge_e": 2.7, "mean_born_charge_e": 5.45, "shift_against_O_pm_per_MV_per_cm": 1.9}, "Ce": {"coordination": 7.7, "bond_A": 2.298, "bader_charge_e": 2.42, "mean_born_charge_e": 5.37, "shift_against_O_pm_per_MV_per_cm": 1.32}, "O": {"coordination": 3.2, "bond_A": 2.125, "bader_charge_e": -1.35, "mean_born_charge_e": -2.7}}, "anions'_mean_tetragonal_shift_along_a_b_c_A": [0.26, 0.08, 0.05], "effective_polar_frequency_per_cm": 229, "ions'_part_of_the_permittivity_33": {"linear": 46.4, "between fields of ±1 MV/cm": 46.5}}}, "monoclinic (P2₁/c)": {"mean_static_permittivity": {"r²SCAN+rVV10": 19.5, "r²SCAN": 19.9, "PBEsol": 20.4, "LDA": 19.3, "HSE06": 19.2}, "static_permittivity's_principal_values": {"r²SCAN+rVV10": [16.6, 20.0, 22.0], "r²SCAN": [17.0, 20.4, 22.5], "PBEsol": [17.3, 20.8, 23.0], "LDA": [16.4, 19.7, 21.7], "HSE06": [16.5, 19.6, 21.5]}, "mean_optical_permittivity": {"r²SCAN+rVV10": 4.86, "r²SCAN": 4.84, "PBEsol": 5.29, "LDA": 5.28, "HSE06": 4.49}, "Hill_bulk_and_shear_moduli_GPa": {"r²SCAN+rVV10": [210, 84]}, "gap_eV": {"r²SCAN+rVV10": 2.48, "r²SCAN": 2.45, "PBEsol": 2.22, "LDA": 2.27, "HSE06": 4.26}, "lattice_constants_A": {"r²SCAN+rVV10": [5.363, 5.17, 5.183], "r²SCAN": [5.377, 5.185, 5.192], "PBEsol": [5.341, 5.158, 5.183], "LDA": [5.293, 5.117, 5.15], "HSE06": [5.359, 5.176, 5.173]}, "what_explains_them_in_r²SCAN+rVV10": {"angles_deg": [90.0, 90.0, 99.7], "volume_per_cation_site_A3": 35.41, "density_g_per_cm3": 5.757, "by_element": {"Si": {"coordination": 4.0, "bond_A": 1.67, "bader_charge_e": 3.29, "mean_born_charge_e": 3.88, "shift_against_O_pm_per_MV_per_cm": 0.21}, "Zr": {"coordination": 6.6, "bond_A": 2.138, "bader_charge_e": 2.68, "mean_born_charge_e": 5.3, "shift_against_O_pm_per_MV_per_cm": 0.58}, "Ce": {"coordination": 6.5, "bond_A": 2.245, "bader_charge_e": 2.41, "mean_born_charge_e": 5.46, "shift_against_O_pm_per_MV_per_cm": 0.61}, "O": {"coordination": 3.2, "bond_A": 2.113, "bader_charge_e": -1.35, "mean_born_charge_e": -2.63}}, "largest_shear_stress_that_the_held_shape_leaves_GPa": 1.5, "effective_polar_frequency_per_cm": 349, "ions'_part_of_the_permittivity_33": {"linear": 15.1, "between fields of ±1 MV/cm": 15.1}}}}, "changes": {"from": "ZrO2, stress-free", "the polar phase's mean static permittivity": {"r²SCAN+rVV10": 3.4, "r²SCAN": 1.9, "PBEsol": 1.5, "LDA": 1.5, "HSE06": 1.7, "methods_agree_on_the_sign": "yes"}, "the polar phase's e33, in C/m²": {"r²SCAN+rVV10": -0.22, "r²SCAN": -0.26, "PBEsol": -0.16, "LDA": -0.18, "HSE06": -0.21, "methods_agree_on_the_sign": "yes"}, "the polar phase's d33 with its plane clamped, in pm/V": {"r²SCAN+rVV10": -0.84, "r²SCAN": -0.84, "PBEsol": -0.49, "LDA": -0.5, "HSE06": -0.68, "methods_agree_on_the_sign": "yes"}, "the tetragonal phase's mean static permittivity": {"r²SCAN+rVV10": -7.4, "r²SCAN": -8.7, "PBEsol": -8.7, "LDA": -7.2, "HSE06": -6.8, "methods_agree_on_the_sign": "yes"}, "the monoclinic phase's mean static permittivity": {"r²SCAN+rVV10": -0.3, "r²SCAN": -0.2, "PBEsol": -0.2, "LDA": -0.2, "HSE06": 0.0, "methods_agree_on_the_sign": "too close to tell"}}, "r²SCAN+rVV10_structure_of_the_polar_phase": {"cell_A": [[10.576, 0.0, 0.0], [0.0, 10.117, 0.0], [0.0, 0.0, 10.169]], "fractional_positions": {"Si": "0.9676 0.0076 0.9863", "Zr": "0.9850 0.9891 0.5040; 0.0134 0.7691 0.7645; 0.0215 0.7607 0.2463; 0.9856 0.4894 0.0027; 0.9925 0.4962 0.4933; 0.0131 0.2584 0.7500; 0.0149 0.2500 0.2468; 0.7605 0.9922 0.7513; 0.7752 0.9929 0.2422; 0.7380 0.7570 0.9995; 0.7342 0.7615 0.4969; 0.7682 0.4903 0.2528; 0.7355 0.2592 0.9976; 0.7378 0.2538 0.4960; 0.4877 0.9928 0.0019; 0.4855 0.9882 0.5004; 0.5100 0.7600 0.7527; 0.5182 0.7544 0.2508; 0.4836 0.4894 0.0039; 0.4839 0.4899 0.5000; 0.5120 0.2567 0.7480; 0.5175 0.2571 0.2505; 0.2640 0.9957 0.7532; 0.2705 0.9890 0.2543; 0.2386 0.7564 0.0046; 0.2313 0.7571 0.5074; 0.2622 0.4943 0.7519; 0.2637 0.4879 0.2514; 0.2339 0.2495 0.9972; 0.2338 0.2559 0.5005", "Ce": "0.7608 0.4990 0.7412", "O": "0.8595 0.8674 0.8789; 0.8828 0.8540 0.6262; 0.8661 0.8529 0.3666; 0.9206 0.8860 0.1128; 0.9304 0.6032 0.8347; 0.8239 0.5927 0.5527; 0.9377 0.5877 0.3142; 0.8213 0.5964 0.0780; 0.8690 0.3532 0.8749; 0.8898 0.3559 0.6180; 0.8674 0.3534 0.3715; 0.8853 0.3533 0.1232; 0.9364 0.0886 0.8342; 0.8194 0.0910 0.5773; 0.9332 0.0911 0.3287; 0.8245 0.0872 0.0556; 0.6100 0.8975 0.8743; 0.6326 0.8913 0.6254; 0.6169 0.8922 0.3744; 0.6488 0.8876 0.1253; 0.6769 0.6696 0.8289; 0.5754 0.6501 0.5822; 0.6821 0.6553 0.3245; 0.5693 0.6558 0.0730; 0.6075 0.3875 0.8766; 0.6301 0.3835 0.6177; 0.6161 0.3905 0.3735; 0.6375 0.3932 0.1241; 0.6829 0.1608 0.8187; 0.5688 0.1532 0.5704; 0.6889 0.1567 0.3168; 0.5737 0.1551 0.0750; 0.3594 0.8608 0.8764; 0.3828 0.8566 0.6270; 0.3661 0.8514 0.3772; 0.4004 0.8584 0.1247; 0.4294 0.5932 0.8273; 0.3217 0.5929 0.5764; 0.4327 0.5878 0.3227; 0.3187 0.5895 0.0781; 0.3595 0.3576 0.8762; 0.3832 0.3570 0.6259; 0.3645 0.3547 0.3760; 0.3869 0.3527 0.1259; 0.4307 0.0940 0.8255; 0.3179 0.0900 0.5741; 0.4372 0.0901 0.3238; 0.3189 0.0895 0.0738; 0.0932 0.9068 0.9062; 0.1321 0.8948 0.6386; 0.1156 0.8912 0.3853; 0.1639 0.8653 0.1482; 0.1808 0.6677 0.8239; 0.0684 0.6581 0.5831; 0.1800 0.6482 0.3368; 0.0738 0.6487 0.0772; 0.1123 0.3968 0.8719; 0.1369 0.3925 0.6227; 0.1150 0.3857 0.3709; 0.1356 0.3777 0.1218; 0.1828 0.1636 0.8170; 0.0679 0.1552 0.5736; 0.1827 0.1546 0.3210; 0.0597 0.1274 0.0631"}}, "notes_on_the_results": {"doubts": ["The polar phase's softest strain has a modulus of 42 GPa in r²SCAN+rVV10, 61 GPa in r²SCAN, 68 GPa in PBEsol, 79 GPa in LDA and 59 GPa in HSE06, so the constants d that involve it are uncertain."]}, "run_times": ["one phase's search with PET-MAD, and its r²SCAN+rVV10 relaxations in our DFT code, 6 runs (96 atoms): 142 to 568 s each on 8 vCPUs (AMD EPYC, Intel Xeon).", "r²SCAN+rVV10 relaxations and responses to fields and strains, for 3 phases, in our DFT code (96 atoms): 3,720 s on 16 vCPUs (AMD EPYC).", "the phases relaxed again in r²SCAN, in our DFT code, with steps from PET-MAD (96 atoms): 267 s on 8 vCPUs (Intel Xeon).", "r²SCAN relaxations and responses to fields and strains, for 3 phases, in our DFT code (96 atoms): 3,282 s on 16 vCPUs (Intel Xeon).", "the phases relaxed again in PBEsol, in our DFT code, with steps from PET-MAD (96 atoms): 198 s on 8 vCPUs (Intel Xeon).", "PBEsol relaxations and responses to fields and strains, for 3 phases, in our DFT code (96 atoms): 1,526 s on 16 vCPUs (AMD EPYC).", "the phases relaxed again in LDA, in our DFT code, with steps from PET-MAD (96 atoms): 252 s on 8 vCPUs (Intel Xeon).", "LDA relaxations and responses to fields and strains, for 3 phases, in our DFT code (96 atoms): 931 s on 16 vCPUs (AMD EPYC).", "HSE06 relaxations and responses to fields and strains, for 3 phases, in our DFT code (96 atoms): 387 s on one H100."]}